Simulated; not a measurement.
{"formula": "TiV2MoO6", "space_group": "R3", "property": "Bader charges", "method": {"name": "r²SCAN+U (U = 1.4 eV on Ti, 1 eV on V and 2.7 eV on Mo), with Bader's analysis of the density", "program": "our DFT code", "known_error": "In our tests on over 100 crystals, our DFT code's and VASP's mean charges of an element differed by 0.01 e in the median, and by about 0.3 e at most, in perchlorates, where our DFT code's match a calculation with all the electrons."}, "notes": ["Sites are numbered by element in the order of the structure's list, and are given only where an element's atoms differ by 0.05 e or more.", "A Bader charge is not an oxidation state: in a salt it's usually smaller, and in an alloy it also counts how the atoms share the space.", "Our own script averages the atoms' charges, and gives any maximum of the density on a bond between two like atoms of a non-metal or metalloid to those atoms.", "The remaining notes are on the crystal's structure and ground state.", "In r²SCAN+U, our DFT code puts Mo₂O₃, of which our lists have no measured sample, 0.2 eV per Mo below a mixture of Mo and MoO₂, with the metal at its fitted energy. VASP, whose U acts on other orbitals, puts it 0.1 eV above. So the energy of a reaction in which trivalent Mo changes its valence is unsure by a few tenths of an eV per Mo, which can bear on the energy above the hull.", "The gap in r²SCAN+U may be too narrow, but a U on Mo or W can also open a gap in a crystal that is really a metal.", "r²SCAN+U can choose the wrong magnetic order, or give one to a crystal that really has none."], "caution": "The crystal's structure or ground state is in some doubt; see the notes after the results.", "structure": {"cell": {"a": 5.093, "c": 14.347}, "sites": [["Ti", "3a", 0, 0, 0], ["V", "3a", 0, 0, 0.1951], ["V", "3a", 0, 0, 0.6988], ["Mo", "3a", 0, 0, 0.5029], ["O", "9b", -0.0076, 0.6917, 0.095], ["O", "9b", 0.0157, 0.3219, 0.6038]], "relaxed_in": "r²SCAN+U (U = 1.4 eV on Ti, 1 eV on V and 2.7 eV on Mo)", "starting_structure": "a calculated one from the Alexandria database"}, "values": {"mean_charges_e": {"Ti": 2.33, "V": 1.77, "Mo": 1.94, "O": -1.3}, "charges_of_unlike_sites_e": {"V1": 1.64, "V2": 1.91}, "mean_basin_volumes_Å3": {"Ti": 7.0, "V": 8.6, "Mo": 12.1, "O": 11.9}}, "ground_state": {"method": "r²SCAN+U", "program": "our DFT code", "energy_above_hull_meV_per_atom": 12, "magnetic_order": "antiferromagnetic"}, "notes_on_the_results": {"notes": ["The remaining notes are on the crystal's structure and ground state.", "The lowest calculated mixture of competing phases rests on the fitted energy of Mo, with which that metal's compounds are usually off by 0.1 eV for each of its atoms, and seldom by over 0.3. Alloys and other metal-rich compounds of Mo are left out in r²SCAN+U, and one of them might lower the mixture."]}, "run_times": {"this_property": ["Our DFT code, r²SCAN+U single point with Bader charges (20 atoms, 242 k-points, spin-polarised): 43 s on 16 vCPUs (AMD EPYC)."]}}